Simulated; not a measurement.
{"formula": "Ti4NbFe", "space_group": "C2/m", "property": "electric field gradients and quadrupole couplings", "method": {"name": "r²SCAN", "program": "dft", "known_error": "In our tests on 74 crystals, none a known magnet or with a U, 83 quadrupole couplings lay typically 10% from the measured ones, but small ones can be far off, and in four salts with nearly degenerate d orbitals Fe's Mössbauer splittings were mostly 1.6 to 3 times too large."}, "notes": ["The gradients are for atoms at rest. Vzz is the tensor's principal value of largest size. A coupling is the size of eQVzz/h, for the isotope's tabulated quadrupole moment Q (Stone, IAEA, INDC(NDS)-0833, 2021). A site's number counts its element's sites in the structure's order.", "The gradients are those of the magnetic state, whose order, uneven filling of the orbitals or slight distortion can give a site a gradient or an asymmetry that the structure's symmetry forbids. Where it makes a site's atoms differ, the largest is given. An NQR line leaves out the hyperfine field of that order, which would split it.", "The remaining notes are on the crystal's structure and ground state.", "r²SCAN puts the magnetic metals Cr, Fe and Co too low in energy beside many of their compounds, so one that has been made can seem unstable, most of all where that element is among its competing phases.", "r²SCAN can give a metal moments that are too large, or that the real one lacks, and can choose the wrong order."], "caution": "Some of these results are doubtful; see the notes after them.", "structure": {"cell": {"a": 9.405, "b": 4.426, "c": 5.544, "beta": 124.47}, "sites": [["Ti", "4i", 0.3044, 0, 0.6645], ["Ti", "4i", 0.3487, 0, 0.1945], ["Nb", "2a", 0, 0, 0], ["Fe", "2c", 0, 0, 0.5]], "relaxed_in": "r²SCAN", "starting_structure": "a calculated one from the Alexandria database"}, "values": {"sites": {"Ti1": {"Vzz_1e21_V_per_m2": -0.78, "asymmetry": 0.83, "isotope": "49Ti", "quadrupole_coupling_size_MHz": 4.66, "highest_NQR_line_MHz": 0.925}, "Ti2": {"Vzz_1e21_V_per_m2": 1.63, "asymmetry": 0.91, "isotope": "49Ti", "quadrupole_coupling_size_MHz": 9.72, "highest_NQR_line_MHz": 1.9}, "Nb": {"Vzz_1e21_V_per_m2": 3.57, "asymmetry": 0.71, "Vzz_axis": "along b", "isotope": "93Nb", "quadrupole_coupling_size_MHz": 27.6, "highest_NQR_line_MHz": 4.41}, "Fe": {"Vzz_1e21_V_per_m2": 2.05, "asymmetry": 0.1}}}, "ground_state": {"method": "r²SCAN", "program": "dft", "energy_above_hull_meV_per_atom": 81, "magnetic_order": "ferrimagnetic"}, "notes_on_the_results": {"notes": ["By Löwdin's projections, Nb's d orbitals hold 4.58 electrons, and dxy + dx²−y² − (dxz + dyz)/2 − dz² is −0.10, with z along the axis of Vzz. These counts move charge from anions to cations, so they compare only between sites with like neighbours, and to about 0.03 electron. A positive imbalance makes Vzz more positive, but uneven p orbitals, which aren't counted, often outweigh it.", "At Ti1, Ti2 and Fe, a coarser mesh of k-points may change the gradient by up to a quarter, or by 0.04 × 10²¹ V/m² where it is small.", "Where the asymmetry is near 1, Vzz's sign and axis say little."]}, "run_times": {"this_property": ["r²SCAN single point with electric field gradients, 2 runs (6 atoms, spin-polarised): 92 s (2,025 k-points) and 3.3 min (4,500 k-points) on 16 vCPUs (AMD EPYC).", "r²SCAN single point (6 atoms, 972 k-points, spin-polarised): 71 s on 16 vCPUs (AMD EPYC).", "Together these used 96 vCPU-minutes."]}}